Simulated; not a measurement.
{"formula": "RbOH·H2O", "space_group": "Cmc2_1", "property": "point defect", "of": {"defect": "Sr on Rb's site"}, "method": {"name": "r²SCAN supercell at one k-point, searched from several starting structures in PBEsol, corrected for its size, and set against HSE06's band edges", "program": "VASP 6.6.1, with our DFT code for the band edges and the permittivity, and pydefect 0.10.1 for the correction"}, "notes": ["Charges from +1 to −1 were calculated, in a supercell of 72 atoms whose images lie 10.3 Å apart. There, at one mean-value k-point, away from Γ, VASP relaxed eleven defect structures with PBEsol, and then, with r²SCAN, the best at each charge that the defect held. A relaxation stops, often at its first step in the second functional, once it is predicted to gain under 4 meV more in the first or 8 meV in the second, and that gain is counted. One that runs out of steps may have up to 50 meV left. The size correction (after Kumagai and Oba) uses a static permittivity of 5.1 to 8.0 by axis.", "The remaining notes are on the crystal's structure and ground state.", "The gap in r²SCAN is typically 20 to 30% too narrow, by our tests."], "caution": "Some of these results are doubtful; see the notes after them.", "values": {"host_band_gap_eV": 6.14, "stable_charges": [1, 0], "transition_levels": [{"charges": "+1/0", "above_valence_band_eV": 5.99, "below_conduction_band_eV": 0.15, "kind": "shallow donor"}], "formation_energy_with_fermi_level_at_valence_band_top_eV": {"+1": -2.49, "0": 3.5, "-1": 9.88}, "formation_energy_with_fermi_level_in_mid_gap_eV": 0.58, "growth_for_these_energies": {"favours_the_defect": "most", "chemical_potentials_from_elements_at_0_K_eV": {"Sr": -4.8, "Rb": -1.98}, "in_equilibrium_with": ["H₂ gas at 1000 K and 1 bar", "solid Sr(OH)₂ from the Materials Project"]}}, "structure": {"cell": {"a": 4.225, "b": 10.909, "c": 5.973}, "sites": [["Rb", "4a", 0, 0.1526, 0], ["O", "4a", 0, 0.1592, 0.4905], ["O", "4a", 0, 0.4666, 0.1015], ["H", "4a", 0, 0.4892, 0.2582], ["H", "8b", 0.1914, 0.1088, 0.5355]], "relaxed_in": "r²SCAN", "starting_structure": "a calculated one from the Materials Project"}, "ground_state": {"method": "r²SCAN", "program": "our DFT code", "energy_above_hull_meV_per_atom": 0, "magnetic_order": "none"}, "notes_on_the_results": {"notes": ["Aligned by the mean electrostatic potential, HSE06's valence-band top lies 0.79 eV below r²SCAN's, and its conduction-band bottom 0.28 eV above r²SCAN's, whose gap is 5.07 eV with the supercell's settings. Unless it is said below, a deep level stays put while those edges move, so its depth changes by that edge's shift.", "The level (+1/0) is shallow: no deeper state of its electron was found by a search that began in PBEsol, and a hydrogen-like model with a calculated band mass of 0.45 free-electron masses binds it by roughly 0.15 eV. No negative state was found to be stable in the gap (though the crossing (+1/−1) lies only 0.05 eV inside the conduction band).", "At a charge of +1, it has 8 O at 2.58 to 3.44 Å and 10 H at 2.78 to 3.14 Å, where Rb had 12 H at 2.92 to 3.33 Å and 10 O at 2.93 to 3.48 Å (of which 2 O are now 3.67 Å away and 2 H are now 3.21 Å away).", "At a charge of −1 it or the atoms near it can rearrange, but the best such structure that was found misses being stable by 0.25 eV where it comes nearest: it has 8 H at 2.47 to 3.19 Å and 5 O at 2.57 to 2.72 Å, where Rb had 12 H at 2.92 to 3.33 Å and 10 O at 2.93 to 3.48 Å (of which 5 O are now 4.05 to 4.54 Å away and 4 H are now 3.90 to 4.07 Å away), and lies 0.7 Å off the site, and 2 H atoms have moved 1.9 Å off their sites.", "At a charge of −1 at least one starting structure didn't settle, or rearranged the whole cell, and is left out. At a charge of −1 the extra electrons spread widely from each of the search's usual starting structures that settled in PBEsol, whose conduction band lies too low. So four distorted starting structures were relaxed again at a k-point where that band lies 0.95 eV higher. The lowest structure that kept those electrons localised was relaxed in r²SCAN at the usual k-point, and kept them there too.", "H₂ and O₂ are taken as no richer than at 1000 K and 1 bar, and all else is at 0 K. With the Fermi level less than 2.49 eV above the valence-band top its energy is below zero, so it would form until it had pushed the Fermi level back.", "Only the nearest neighbours are listed, so longer bonds may be left out. HSE06 often makes so wide a gap too narrow, by a few tenths of an eV or, in the widest, by over 2 eV, so levels may lie further from one edge or both than is given, and one just inside the true gap may be missed. The edges' error also passes into the formation energies of charged states, and of those with a shallow or localised carrier.", "Another form of this crystal is 1 meV per atom lower, so this one may be unstable to a distortion that this supercell can't hold."], "on_the_method": {"known_error": "Twenty donors' levels were 0.15 eV from measured ones on average, but the seven deeper than 0.1 eV were 0.4 off and the worst 1.4; formation energies were 0.5 eV off for Schottky and Frenkel pairs, nearly all in halides, and a like calculation of neutral oxygen vacancies was 0.8 eV off."}}, "run_times": {"this_property": ["Our DFT code, r²SCAN single point (12 atoms, 80 k-points): 7 s on 4 vCPUs (Intel Xeon).", "Our DFT code, HSE06 single point with band energies (12 atoms, 48 k-points, bands at 1 k-point): 20 s on 16 vCPUs (Intel Xeon).", "Our DFT code, r²SCAN single point with band energies (12 atoms, 144 k-points, bands at 4 k-points): 13 s on 4 vCPUs (Intel Xeon).", "Our DFT code, r²SCAN DFPT Γ-point phonons, permittivity and Born charges with their ground state (12 atoms, 80 k-points, further k-points of its own for the field's response): 17 s on 16 vCPUs (AMD EPYC).", "pydefect, finite-size charge corrections, 11 runs: 2 to 3 s each on 4 vCPUs (AMD EPYC), summing to 28 s.", "Its runs, timed or not, include those on the perfect crystal, and any on an element, but not those behind its hull of competing phases."]}}